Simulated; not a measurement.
{"formula": "MnRh3Ge2", "space_group": "P6_3/mmc", "property": "optical response and colour of a metal", "method": {"name": "r²SCAN", "program": "dft", "known_error": "In our tests on 21 metals, its reflectance near 633 nm missed the measured one by 4 percentage points in the median, but by 19 to 28 in copper, TiN and AuAl₂, and in an earlier test by 38 in VN."}, "notes": ["The spectrum is that of independent particles, without local fields or spin–orbit coupling. The free electrons' damping isn't calculated, but taken as 0.1 eV. The transitions between bands are smeared by 0.1 eV, and their lifetimes, which would smooth peaks and dips, are left out.", "A reflectance is a flat surface's at normal incidence, and the colour is that of its mirror reflection in daylight. They and ε are means over polarisations. The film is free-standing and has that mean ε, and the sunlight is AM1.5G. The sphere is far smaller than the wavelength, and a value for a range is a mean over photon energy.", "These are the figures of the magnetic order that is given, and can change much with that order. The plasma energy and colour can be far off if the moments are false.", "The lowest plasmon is taken as the first energy at which ε₁ rises through zero with an ε₂ under 2, or under 5 if that zero is sharp. The strongest peak of energy loss can lie far higher. Over 8 eV ε₁ often grazes zero, so the plasmon can be many eV wide, and another zero could have counted. Its energy hasn't been tested against measurement.", "The remaining notes are on the crystal's structure and ground state.", "r²SCAN can give a metal moments that are too large, or that the real one lacks, and can choose the wrong order."], "values": {"unscreened_plasma_energy_of_free_electrons_eV": 4.86, "least_unscreened_plasma_energy_over_polarisations_eV": 3.19, "polarisation_of_plasmon_and_onset": "across c", "lowest_plasmon_eV": 20.81, "interband_onset_eV": null, "reflectance_percent": {"450 nm": 47, "550 nm": 52, "633 nm": 56, "650 nm": 57}, "permittivity_at_633_nm": {"ε1": -2.2, "ε2": 20}, "interband_ε2": {"0.5 eV": 55, "0.75 eV": 36, "1 eV": 35, "1.25 eV": 24, "1.5 eV": 23, "2 eV": 19, "3 eV": 14, "5 eV": 8.3}, "plasmonic_quality_−ε1/ε2_at_633_nm": 0.11, "colour_CIELAB": {"L*": 77, "a*": 3, "b*": 5, "C*": 6}, "sunlight_absorbed_by_an_opaque_piece_percent": 42, "daylight_through_a_10_nm_film_percent": 27, "width_of_hyperbolic_range_eV": 0.0, "absorption_of_a_small_sphere_in_water_um2_per_um3": {"400 to 700 nm": 16, "700 to 1350 nm": 5.3}, "mean_interband_ε2_from_800_to_2500_nm": 32}, "structure": {"cell": {"a": 4.197, "c": 11.43}, "sites": [["Mn", "2b", 0, 0, 0.25], ["Rh", "2a", 0, 0, 0], ["Rh", "4f", "1/3", "2/3", 0.1271], ["Ge", "4f", "1/3", "2/3", 0.598]], "relaxed_in": "r²SCAN", "starting_structure": "a calculated one from the Alexandria database"}, "ground_state": {"method": "r²SCAN", "program": "dft", "energy_above_hull_meV_per_atom": 84, "magnetic_order": "antiferromagnetic"}, "notes_on_the_results": {"notes": ["The free electrons' plasma energy is 4.86 eV (5.5 across c and 3.2 along c). The plasmon is given for light polarised across c, where the crystal conducts best. That polarisation's ε₁ first rises through zero at 2.46 eV, but with an ε₂ of 15 that is too damped to count as a plasmon. The lowest zero that is sharp, or has little loss, is the plasmon at 20.81 eV.", "For light polarised across c, the ε₂ of the transitions between bands is already over 1 at 0.3 eV, the lowest energy that is looked at, so no onset is given. A clear window, in which it stays under 1 just above the plasmon, is looked for only where the plasmon lies under 5 eV.", "The absorption of a small sphere of it in water has no strong, clear peak between 0.5 and 5 eV, but rises to 54 μm² per μm³ by 5 eV. The sphere's plasmon needs ε₁ near −3.5 and a small ε₂.", "From 2.88 eV to 3.63 eV, ε₁ is negative for one polarisation and positive for another, and that is the widest of several such stretches. But to count as hyperbolic it has to be larger in size than ε₂ in both, and no such range is 0.05 eV wide. Within that stretch it comes nearest at 3.35 eV, where ε is −1.4 + 12i across c and 1.4 + 11i along c."]}, "run_times": {"this_property": ["r²SCAN single point with independent-particle optics (12 atoms, 720 k-points, 191 bands, k·p interpolation between the k-points, spin-polarised): 2.5 min on 16 vCPUs (Intel Xeon)."]}}